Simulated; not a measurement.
{"formula": "Mg2Pd8P", "space_group": "P4/mmm", "property": "electric field gradients and quadrupole couplings", "method": {"name": "r²SCAN", "program": "dft", "known_error": "In our tests on 74 crystals, 83 quadrupole couplings of various elements lay typically 10% from the measured ones, and within 25% four times in five, though small ones can be far off."}, "notes": ["The gradients are for atoms at rest. Vzz is the tensor's principal value of largest size. A coupling is the size of eQVzz/h, for the isotope's tabulated quadrupole moment Q (Stone, IAEA, INDC(NDS)-0833, 2021). A site's number counts its element's sites in the structure's order."], "caution": "Some of these results are doubtful; see the notes after them.", "structure": {"cell": {"a": 3.912, "c": 10.877}, "sites": [["Mg", "2g", 0, 0, 0.3155], ["Pd", "2e", 0, 0.5, 0.5], ["Pd", "2h", 0.5, 0.5, 0.3166], ["Pd", "4i", 0, 0.5, 0.1288], ["P", "1c", 0.5, 0.5, 0]], "relaxed_in": "r²SCAN", "starting_structure": "a calculated one, made by putting other elements into a structure from the Materials Project or the Crystallography Open Database and relaxing it with the learned potential PET-OMat"}, "values": {"sites": {"Mg": {"Vzz_1e21_V_per_m2": 0.05, "asymmetry": 0.0, "Vzz_axis": "along c", "isotope": "25Mg", "quadrupole_coupling_size_MHz": 0.259, "highest_NQR_line_MHz": 0.078}, "Pd1": {"Vzz_1e21_V_per_m2": null}, "Pd2": {"Vzz_1e21_V_per_m2": null}, "Pd3": {"Vzz_1e21_V_per_m2": null}, "P": {"Vzz_1e21_V_per_m2": 0.69, "asymmetry": 0.0}}}, "ground_state": {"method": "r²SCAN", "program": "dft", "energy_above_hull_meV_per_atom": 6, "magnetic_order": "none"}, "notes_on_the_results": {"notes": ["In 10²¹ V/m², Vzz comes out as +4.09 (asymmetry 0.96) at Pd1, −5.73 (asymmetry 0.00) at Pd2 and +0.83 (asymmetry 0.55) at Pd3. That isn't given as a value, since it's what is left of large parts that cancel, on which our codes have disagreed.", "At P, a coarser mesh of k-points may change the gradient by up to a quarter, or by 0.04 × 10²¹ V/m² where it is small.", "Where the asymmetry is near 1, Vzz's sign and axis say little."]}, "run_times": {"this_property": ["r²SCAN single point with electric field gradients, 2 runs (11 atoms): 21 s (486 k-points) and 32 s (1,024 k-points) on 4 vCPUs (AMD EPYC)."]}}